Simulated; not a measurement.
{"formula": "BaSeF", "space_group": "C2/m", "property": "Raman spectrum", "method": {"name": "harmonic modes at Γ, from force constants by displacements in r²SCAN+rVV10, and Born charges and Raman tensors by perturbation theory in r²SCAN, with Placzek's formula for a powder's areas at 532 nm and 300 K, off resonance", "program": "The DFT code, with our own scripts for the modes, their symmetries and their areas", "known_error": "In our tests on 40 insulators, half of 110 measured Raman lines were met within 1.4%, and nine in ten within 7%; the line of largest area was the one that is measured strongest in 8 of 10 crystals (whose spectra we took from memory), and no efficiency was set against a measured one."}, "notes": ["Strongest means of largest area. Widths aren't calculated, and a narrow line may stand taller.", "Only a few kinds of bond are examined in naming a mode's motion, so it may also stretch others.", "The remaining notes are on the crystal's structure and ground state.", "The gap in r²SCAN+rVV10 is typically 20 to 30% too narrow, by our tests."], "caution": "Some of these results are doubtful; see the notes after them.", "structure": {"cell": {"a": 6.273, "b": 6.371, "c": 7.453, "beta": 103.78}, "sites": [["Ba", "4i", 0.2073, 0, 0.8008], ["Se", "4i", 0.348, 0, 0.3702], ["F", "4g", 0, 0.238, 0]], "relaxed_in": "r²SCAN+rVV10", "starting_structure": "a calculated one, made by putting other elements into a structure from the Materials Project or the Crystallography Open Database and relaxing it with the learned potential PET-OMat"}, "values": {"lines_allowed_by_symmetry": 9, "strongest_line_cm-1": 288, "strongest_line_percent_of_area": 28, "strongest_line_efficiency_1e-9_per_cm_per_sr": 140, "total_efficiency_1e-9_per_cm_per_sr": 500, "lines": [{"frequency_cm-1": 64, "symmetry": "Bg", "area_percent_of_strongest": 58, "kinetic_energy_and_motion": "Ba 56%, Se 42%"}, {"frequency_cm-1": 86, "symmetry": "Ag", "area_percent_of_strongest": 2, "kinetic_energy_and_motion": "Ba 73%, Se 26%"}, {"frequency_cm-1": 120, "symmetry": "Ag", "area_percent_of_strongest": 39, "kinetic_energy_and_motion": "Se 73%, Ba 25%; turns Se₂ groups"}, {"frequency_cm-1": 123, "symmetry": "Bg", "area_percent_of_strongest": 67, "kinetic_energy_and_motion": "Se 55%, Ba 43%"}, {"frequency_cm-1": 125, "symmetry": "Ag", "area_percent_of_strongest": 34, "kinetic_energy_and_motion": "Ba 99%"}, {"frequency_cm-1": 209, "symmetry": "Bg", "area_percent_of_strongest": 36, "kinetic_energy_and_motion": "F 96%"}, {"frequency_cm-1": 238, "symmetry": "Ag", "area_percent_of_strongest": 9, "kinetic_energy_and_motion": "F 97%"}, {"frequency_cm-1": 239, "symmetry": "Bg", "area_percent_of_strongest": 10, "kinetic_energy_and_motion": "F 99%"}, {"frequency_cm-1": 288, "symmetry": "Ag", "area_percent_of_strongest": 100, "kinetic_energy_and_motion": "Se 100%; stretches Se–Se"}], "optical_modes_by_where_symmetry_allows_them": {"Raman": "5Ag + 4Bg", "infrared": "2Au + 4Bu"}, "mean_electronic_permittivity": 3.94}, "ground_state": {"method": "r²SCAN+rVV10", "program": "dft", "energy_above_hull_meV_per_atom": 0, "magnetic_order": "none"}, "notes_on_the_results": {"notes": ["The line at 123 cm⁻¹ is 67% as strong as the strongest, so the calculation's error could make them change places.", "In the vibration at 288 cm⁻¹, with the largest move of an atom taken as 0.1 Å, the first-order changes of length include +0.20 Å for Se–Se (2.37 Å long) and −0.09 to +0.04 Å for Ba–Se (3.33 to 3.53 Å long, and changing most at 3.41).", "With a least direct gap of only 2.19 eV in r²SCAN+rVV10, the Raman strengths are rough, and in our test a gap of 1.2 eV gave ZnO the wrong strongest line. They grow fast as a gap narrows, so any error in the gap shows in them, and a laser of 2.33 eV that is near the real gap, or above it, gives other strengths, by resonance.", "A separate calculation of its harmonic spectrum, by frozen waves, found no imaginary mode at its own wavevectors."]}, "run_times": {"this_property": ["r²SCAN+rVV10 finite-difference Γ-point phonons with their ground state (6 atoms, 120 k-points): 28 s on 16 vCPUs (AMD EPYC).", "r²SCAN DFPT permittivity and Born charges with their ground state (6 atoms, 120 k-points, further k-points of its own for the field's response): 13 s on 16 vCPUs (AMD EPYC).", "r²SCAN DFPT Raman tensors and χ⁽²⁾ with their ground state (6 atoms, 75 k-points, further k-points of its own for the field's response): 26 s on 16 vCPUs (AMD EPYC).", "Together these used 18 vCPU-minutes."]}}